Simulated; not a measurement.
{"formula": "W2Mo", "space_group": "C2/m", "property": "plasma frequency and Fermi velocity", "method": {"name": "r²SCAN", "program": "The DFT code and BoltzTraP2 26.3.1", "known_error": "In our tests on 28 metals, its plasma frequencies missed the measured ones by 13% in the median and were mostly too high, most of all in the magnets Fe and FeSn, at 1.7 and 2.6 times the measured."}, "notes": ["BoltzTraP2 interpolated the bands from 4606 irreducible k-points. The sums over the Fermi surface are at 300 K, without spin–orbit coupling. The plasma frequency is Drude's, unscreened. All electrons are taken to have one mean free path λ, which isn't calculated. Correlations that make electrons heavier are left out."], "values": {"plasma_frequency_eV": 7.16, "rms_fermi_velocity_1e5_m_per_s": 8.45, "resistivity_times_mean_free_path_1e-16_ohm_m2": 8.6, "lowest_plasma_frequency_eV": 7.0, "highest_plasma_frequency_eV": 7.31, "resistivity_times_mean_free_path_along_best_axis_1e-16_ohm_m2": 8.15, "resistivity_times_mean_free_path_along_worst_axis_1e-16_ohm_m2": 8.99}, "structure": {"cell": {"a": 10.003, "b": 3.163, "c": 6.327, "beta": 108.41}, "sites": [["W", "4i", 0.0005, 0, 0.2494], ["W", "4i", 0.3335, 0, 0.4164], ["Mo", "4i", 0.333, 0, 0.9167]], "relaxed_in": "r²SCAN", "starting_structure": "a calculated one from the Alexandria database"}, "ground_state": {"method": "r²SCAN", "program": "dft", "energy_above_hull_meV_per_atom": 10, "magnetic_order": "none"}, "notes_on_the_results": {"notes": ["The plasma frequency is 7.31 eV at 4° from [101], 7.17 along b and 7.00 at 22° from c, with a root mean square of 7.16. On their own k-mesh, these sums have 0.43 states per eV and atom at the Fermi level.", "The resistivity times λ is 8.15 × 10⁻¹⁶ Ω m² at 12° from the normal to the bc plane, 8.72 along b and 8.99 at 12° from c, with a harmonic mean of 8.60."]}, "run_times": {"this_property": ["r²SCAN single point with band energies, 9 runs (6 atoms, 540 k-points): from 7 s (bands at 320 k-points) to 29 s (bands at 1,535 k-points) on 16 vCPUs, summing to 2.3 min.", "BoltzTraP2, band interpolation and Boltzmann transport, 3 runs (6 atoms, 8 bands): from 14 s (614 irreducible k-points) to 24 s (1,679 irreducible k-points) on 4 vCPUs (AMD EPYC), summing to 53 s.", "BoltzTraP2, band interpolation and Boltzmann transport (6 atoms, 8 bands, 4,606 irreducible k-points): 56 s on 32 vCPUs (AMD EPYC).", "Together these used 71 vCPU-minutes."]}}